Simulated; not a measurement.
{"formula": "Mg4MnAu5", "space_group": "P4/mmm", "property": "Mössbauer parameters", "of": {"nucleus": "197Au"}, "method": {"name": "r²SCAN", "program": "dft", "known_error": "Those of linear gold(I) were 11 to 38% too small, and those of square-planar gold(III) up to 1.9 mm/s off, most of all where the measured one is near zero. These runs use the DFT code's usual PAW data, as the ground state did."}, "notes": ["The hyperfine field rests on the calculated magnetic order, leaves out its orbital and dipolar parts, which can be as large, and isn't given as a value. It has hardly been tested at this nucleus, and may be several times off.", "Spin–orbit coupling is left out, which can move the gradients at and beside Au. In our tests it moved some heavy elements' by next to nothing, and Bi's in Bi₂Se₃ by over half.", "The gradients are those of the magnetic state, whose order, uneven filling of the orbitals or slight distortion can give a site a gradient or an asymmetry that the structure's symmetry forbids.", "The line was fitted to shifts from −1.47 to +2.45 mm/s, so one outside that range may be further off.", "The remaining notes are on the crystal's structure and ground state.", "r²SCAN can give a metal moments that are too large, or that the real one lacks, and can choose the wrong order."], "caution": "Some of these results are doubtful; see the notes after them.", "values": {"sites": {"Au1": {"isomer_shift_mm_per_s": null, "quadrupole_splitting_mm_per_s": 0.08, "contact_hyperfine_field_T": null}, "Au2": {"isomer_shift_mm_per_s": null, "quadrupole_splitting_mm_per_s": null, "contact_hyperfine_field_T": null}, "Au3": {"isomer_shift_mm_per_s": null, "quadrupole_splitting_mm_per_s": null, "contact_hyperfine_field_T": null}}}, "structure": {"cell": {"a": 3.255, "c": 16.331}, "sites": [["Mg", "2g", 0, 0, 0.1967], ["Mg", "2g", 0, 0, 0.3995], ["Mn", "1a", 0, 0, 0], ["Au", "1d", 0.5, 0.5, 0.5], ["Au", "2h", 0.5, 0.5, 0.0958], ["Au", "2h", 0.5, 0.5, 0.2984]], "relaxed_in": "r²SCAN", "starting_structure": "a calculated one from the Alexandria database"}, "ground_state": {"method": "r²SCAN", "program": "dft", "energy_above_hull_meV_per_atom": 8, "magnetic_order": "antiferromagnetic"}, "notes_on_the_results": {"notes": ["The parameters are for atoms at rest. Velocities are for the γ ray of 77.3 keV. The splitting has the sign of eQVzz, for the ground level's tabulated quadrupole moment Q of +547 mb (Stone, IAEA, INDC(NDS)-0833, 2021). A site's number counts its element's sites in the structure's order.", "At Au1 the isomer shift comes out as +4.33 mm/s.", "At Au1, a coarser mesh of k-points changes the quadrupole splitting by 0.08 mm/s.", "So its gradient, in 10²¹ V/m², isn't given as a value: Vzz = +0.75 along c and η = 0.", "At Au1 the calculation gives a contact hyperfine field of zero.", "At Au2 the isomer shift comes out as +3.91 mm/s.", "At Au2 the calculation gives a quadrupole splitting of +0.03 mm/s, from Vzz = +0.26 along c and η = 0 (a coarser mesh of k-points changes it by 0.05 mm/s), with Vzz in 10²¹ V/m². The mesh changes the quadrupole splitting by more than its size, so it isn't given as a value.", "At Au2 the calculation gives a contact hyperfine field of size 120.0 T.", "At Au3 the isomer shift comes out as +4.34 mm/s.", "At Au3 the calculation gives a quadrupole splitting of −0.02 mm/s, from Vzz = −0.23 along c and η = 0 (a coarser mesh of k-points changes it by 0.03 mm/s), with Vzz in 10²¹ V/m². The mesh changes the quadrupole splitting by more than its size, so it isn't given as a value.", "At Au3 the calculation gives a contact hyperfine field of size 7.6 T.", "By Löwdin's projections in the DFT code, Au1's d orbitals hold 9.83 electrons, and dxy + dx²−y² − (dxz + dyz)/2 − dz² is 0.00, with z along the axis of Vzz; Au2's d orbitals hold 9.77 electrons, and dxy + dx²−y² − (dxz + dyz)/2 − dz² is 0.00, with z along the axis of Vzz; Au3's d orbitals hold 9.83 electrons, and dxy + dx²−y² − (dxz + dyz)/2 − dz² is 0.00, with z along the axis of Vzz. These counts move charge from anions to cations, so they compare only between sites with like neighbours, and to about 0.03 electron. A positive imbalance makes Vzz more positive, but uneven p orbitals, which aren't counted, often outweigh it.", "The isomer shift is against a source in Pt, from the density at the nucleus by a straight line that is fitted to the measured shifts of 12 sites. It misses those by nearly a fifth of their range, so the shift isn't given as a value."]}, "run_times": {"this_property": ["r²SCAN single point with electric field gradients (20 atoms, 578 k-points, spin-polarised): 3.0 min on 16 vCPUs (Intel Xeon).", "r²SCAN single point with electric field gradients on a coarser k-mesh as a check (20 atoms, 242 k-points, spin-polarised): 3.3 min on 4 vCPUs (Intel Xeon).", "r²SCAN single point (20 atoms, 242 k-points, spin-polarised): 29 s on 16 vCPUs (AMD EPYC).", "Together these used 68 vCPU-minutes."]}}